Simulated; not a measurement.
{"formula": "BaCu2F7", "space_group": "C2/c", "property": "lattice thermal conductivity", "of": {"temperature_K": 600}, "method": {"name": "the phonons' Boltzmann equation with three-phonon, four-phonon and isotope scattering but none by electrons or spins, and wave-like tunnelling between branches, on forces from r²SCAN", "program": "The DFT code, phono3py 4.13 and FourPhonon 1.3, with our own scripts for the force constants", "known_error": "In our tests near 300 K, some in PBEsol, crystals that were too anharmonic for this method or had imaginary modes came out at 0.3 to 4 times the measured value."}, "notes": ["The crystal is taken as perfectly ordered, and any mixing of its elements on one kind of site, as in a solid solution, would usually lower the conductivity, and greatly if their masses differ widely.", "The forces are those of the antiferromagnetic state that was calculated, at 0 K. Heat that the spins carry is left out, and so is their scattering of phonons. That scattering would lower the lattice's part, above all where the spins are disordered. In r²SCAN the crystal has no gap, or one of under 0.1 eV. Heat that electrons carry, which is most of a good metal's, is left out, and so is their scattering of phonons. In our test, InAs, InSb and black phosphorus, whose calculated gaps are under 0.1 eV, came within 13% of their measured conductivities. Cu, TiC and θ-TaN came within 15% of the lattice's part in published calculations that have that scattering, but W was 4 times as high. Al was about 2 to 3.5 times as high as published even without it. TiN, HfN, TaC and NbC, which were checked for their high values, were 4 to 9 times as high as published lattice parts.", "An element's sites are numbered in the order in which the structure lists them.", "The supercells' electrons are smeared by 0.2 eV, which weakens any anomaly that comes from the Fermi surface.", "Wavevectors q are in the reciprocal axes of the conventional cell.", "The remaining notes are on the crystal's structure and ground state.", "Without a U, r²SCAN can turn an insulating oxide or halide with moments into a metal.", "r²SCAN can give a metal moments that are too large, or that the real one lacks, and can choose the wrong order."], "caution": "Some of these results are doubtful; see the notes after them.", "structure": {"cell": {"a": 10.549, "b": 9.834, "c": 5.563, "beta": 118.2}, "sites": [["Ba", "4e", 0, 0.186, 0.25], ["Cu", "8f", 0.1881, 0.3912, 0.879], ["F", "4e", 0, 0.6868, 0.25], ["F", "8f", 0.1289, 0.044, 0.0097], ["F", "8f", 0.1294, 0.45, 0.506], ["F", "8f", 0.2485, 0.2174, 0.7735]], "relaxed_in": "r²SCAN", "starting_structure": "a guess, made by putting other elements into another crystal's structure, and relaxing or resizing it with learned potentials"}, "values": {"conductivity_W_per_m_K": null}, "ground_state": {"method": "r²SCAN", "program": "dft", "energy_above_hull_meV_per_atom": 0, "magnetic_order": "antiferromagnetic"}, "notes_on_the_results": {"notes": ["The conductivity isn't settled, since in displacements as large as thermal motion's at 600 K the cubic forces are 31.1% of the harmonic ones, and we trust force constants of the lattice at rest only up to 30%. The fitted force constants give no imaginary phonon.", "Its phonons' widths are on average 11.2% of their frequencies, where we trust this perturbation theory only up to 8%. The solution itself came to 1.23 W/(m K), as a mean over directions. That and the figures below may be far off, and count as no values. In our tests, crystals that were too anharmonic mostly came out at 0.4 to 0.9 times their measured conductivities, but CuI at 4 times. The force constants were fitted to the forces in 36 randomly displaced supercells, without the long-range forces of Born charges, which need a gap.", "By direction, the solution came to 1.29 W/(m K) along a, 1.28 along b and 1.12 along c.", "The heat capacity is 3.14 MJ/(m³ K). In displacements as large as classical thermal motion's, the cubic forces are 31% of the harmonic ones. The strongest bonds set that figure, which says little of a loosely held atom. Over all the modes, most of which carry little heat, the phonons' widths are on average 11.2% of their frequencies. Four-phonon collisions make 14% of the scattering of those that carry the heat.", "Half of the heat is carried by phonons below 45 cm⁻¹, and nine tenths below 143, in a spectrum that reaches 554 and whose widest gap runs from 470 to 506. Half is carried by free paths of over 7.0 nm, in modes that hold 0.54% of the heat capacity. Half is carried by phonons that are faster than 2.3 km/s, and half by those that live longer than 2.5 ps. These medians follow whichever modes still carry the heat, so more scattering can raise them.", "By frequency, in steps of 25 cm⁻¹ from zero, the shares of the heat are 13, 45, 21, 5, 4, 3, 2, 1, 1 and 1%, with 4% above 250. By branch, counted from the lowest at each wavevector, the first 6 carry 22, 30, 26, 2, 1 and 1%, and the other 54 together 18%.", "These are the 8 modes with the largest shares of the heat on this mesh of 350 wavevectors, each with its number of equivalent wavevectors, its frequency, speed and lifetime, and their joint share: branch 3 at q = (1/5, 0, 0), ×2, 36 cm⁻¹, 4.8 km/s, 9.7 ps, 5.3%; branch 3 at q = (1/5, 1/5, 0), ×4, 45 cm⁻¹, 4.2 km/s, 4.7 ps, 3.5%; branch 3 at q = (0, 1/5, 0), ×2, 31 cm⁻¹, 4.4 km/s, 7.0 ps, 3.0%; branch 3 at q = (1/5, 0, −1/7), ×2, 42 cm⁻¹, 4.6 km/s, 4.6 ps, 2.9%; branch 2 at q = (0, 0, 1/7), ×2, 26 cm⁻¹, 2.6 km/s, 13 ps, 2.5%; branch 2 at q = (1/5, 1/5, 0), ×4, 27 cm⁻¹, 2.6 km/s, 7.7 ps, 2.2%; branch 1 at q = (1/5, 0, 0), ×2, 17 cm⁻¹, 2.4 km/s, 15 ps, 2.0%; branch 2 at q = (0, 1/5, 1/7), ×4, 30 cm⁻¹, 2.5 km/s, 7.2 ps, 1.9%. The modes nearest Γ also stand for the longer waves that the mesh misses, so their shares, and those of the lowest frequencies, depend on the mesh.", "It would be 9% higher without four-phonon scattering, the same with one isotope of each element, and the same by relaxation times. Tunnelling between modes gives 46% of it, or 0.56 W/(m K), which is left out of the shares of the heat above. Our own correction for the longest sound waves, which phono3py's mesh samples poorly, gives 9% of the conductivity. In grains of 100 nm, whose walls scatter every phonon, it is 1.15 W/(m K), or 93% as much. That includes 0.56 W/(m K) of tunnelling, which was calculated again with the walls' scattering added to the modes' widths. Of the heat in those grains, tunnelling aside, half is carried below 49 cm⁻¹ and nine tenths below 157, and the lowest three branches carry 74%. With tunnelling, the conductivity within such a grain is 1.18 W/(m K) along a, 1.22 along b and 1.05 along c. Tunnelling isn't calculated again for the mean values without four-phonon scattering and with one isotope of each element, but is held at 0.56 W/(m K).", "By the fitted force constants, the lowest optical mode at Γ is 77 cm⁻¹, with 86% of its kinetic energy on Ba; and the lowest mode of the waves that double the cell, at q = (1/2, 1/2, 0), is 54 cm⁻¹, with 41% of its kinetic energy on Cu, 36% on F (15% on F3) and 23% on Ba. A mode can be low because its atoms are heavy, so these shares needn't show which atom is held most loosely.", "At 600 K its phonons are strongly damped. Heat then also shifts their frequencies, which is left out, and can change the value by a third or more.", "A separate calculation of its harmonic spectrum, by frozen waves, found no imaginary mode at its own wavevectors."]}, "run_times": {"this_property": ["Drawing of randomly displaced supercells: 3 s on 4 vCPUs (AMD EPYC).", "r²SCAN single point, 38 runs (spin-polarised): from 2.1 min (120 atoms, 18 k-points) to 9.3 min (200 atoms, 12 k-points) on 16 vCPUs (AMD EPYC), summing to 3.2 h.", "r²SCAN single point, 2 runs (200 atoms, 32 k-points, spin-polarised): 6.9 to 7.4 min each on 32 vCPUs (Intel Xeon).", "phono3py and FourPhonon, phonon Boltzmann transport with three-phonon scattering and randomly sampled four-phonon processes, after a fit of force constants to given forces (20 atoms, 350 three-phonon q-points): 6.2 min on 16 vCPUs (AMD EPYC).", "Together these used 61 vCPU-hours."]}}